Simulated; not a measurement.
{"formula": "CsTmS2", "space_group": "P6_3/mmc", "property": "infrared spectrum", "method": {"name": "r²SCAN+rVV10, from the harmonic vibrations at Γ and the Born charges, with the response to a field in r²SCAN", "program": "our DFT code", "known_error": "In our tests of r²SCAN on 200 measured infrared and Raman lines of 41 crystals, half of the frequencies were within 1.6% and nine in ten within 7%, soft ones worst, but no intensity was compared with a measurement; none of those tests used our PAW files with 4f in the core."}, "notes": ["By symmetry, the optical modes are A1g + E1g + 2E2g, seen in Raman spectra alone; 2A2u + 2E1u, seen in infrared spectra alone; and 2B1g + 2B2u + 2E2u, seen in neither.", "Only a few kinds of bond are examined in naming a mode's motion, so it may also stretch others.", "The lines are at their harmonic, transverse frequencies. Stability away from Γ wasn't calculated. Intensities are areas, averaged over directions and for a mole of the formula as it's written. A relative one has the largest as 100, and is null where symmetry forbids the line. Brackets give the direction of the field that is absorbed. Only the main shares of the kinetic energy are given.", "The remaining notes are on the crystal's structure and ground state.", "Tm is calculated as trivalent, with its 4f electrons held in the core, so their moment and levels are left out. Its PAW file is pslibrary's, regenerated with an added f projector that was set by agreement with VASP.", "Tm's empty 4f level may really lie below the conduction band, and narrow the gap.", "The gap in r²SCAN+rVV10 is usually too narrow, unless a real 4f level lies inside it."], "structure": {"cell": {"a": 3.995, "c": 15.97}, "sites": [["Cs", "2c", "1/3", "2/3", 0.25], ["Tm", "2a", 0, 0, 0], ["S", "4f", "1/3", "2/3", 0.5905]], "relaxed_in": "r²SCAN+rVV10", "starting_structure": "a calculated one from the Materials Project"}, "values": {"infrared_active_lines": 4, "strongest_line_cm-1": 179, "its_intensity_km_per_mol": 1048, "total_intensity_km_per_mol": 1377, "highest_polar_longitudinal_frequency_cm-1": 298, "lines": [{"frequency_cm-1": 37, "symmetry": "E2u", "relative_intensity": null, "raman_active": false, "kinetic_energy": "Tm 79%, S 21%"}, {"frequency_cm-1": 51, "symmetry": "E2g", "relative_intensity": null, "raman_active": true, "kinetic_energy": "Cs 99%"}, {"frequency_cm-1": 63, "symmetry": "E1u (⊥ c)", "relative_intensity": 0, "raman_active": false, "kinetic_energy": "Cs 62%, Tm 34%"}, {"frequency_cm-1": 75, "symmetry": "B2u", "relative_intensity": null, "raman_active": false, "kinetic_energy": "Tm 80%, S 20%"}, {"frequency_cm-1": 94, "symmetry": "B1g", "relative_intensity": null, "raman_active": false, "kinetic_energy": "Cs 97%"}, {"frequency_cm-1": 110, "symmetry": "A2u (∥ c)", "relative_intensity": 5, "raman_active": false, "kinetic_energy": "Cs 64%, Tm 26%"}, {"frequency_cm-1": 178, "symmetry": "E2u", "relative_intensity": null, "raman_active": false, "kinetic_energy": "S 79%, Tm 21%", "motion": "stretches Tm–S"}, {"frequency_cm-1": 179, "symmetry": "E1u (⊥ c)", "relative_intensity": 100, "raman_active": false, "kinetic_energy": "S 79%, Tm 20%", "motion": "stretches Tm–S"}, {"frequency_cm-1": 218, "symmetry": "E1g", "relative_intensity": null, "raman_active": true, "kinetic_energy": "S 100%", "motion": "stretches Tm–S"}, {"frequency_cm-1": 219, "symmetry": "E2g", "relative_intensity": null, "raman_active": true, "kinetic_energy": "S 99%", "motion": "stretches Tm–S"}, {"frequency_cm-1": 241, "symmetry": "A2u (∥ c)", "relative_intensity": 26, "raman_active": false, "kinetic_energy": "S 72%, Tm 28%", "motion": "stretches Tm–S"}, {"frequency_cm-1": 286, "symmetry": "A1g", "relative_intensity": null, "raman_active": true, "kinetic_energy": "S 100%", "motion": "stretches Tm–S"}, {"frequency_cm-1": 291, "symmetry": "B1g", "relative_intensity": null, "raman_active": false, "kinetic_energy": "S 97%", "motion": "stretches Tm–S"}, {"frequency_cm-1": 295, "symmetry": "B2u", "relative_intensity": null, "raman_active": false, "kinetic_energy": "S 80%, Tm 20%", "motion": "stretches Tm–S"}]}, "ground_state": {"method": "r²SCAN+rVV10", "program": "our DFT code", "energy_above_hull_meV_per_atom": 0, "magnetic_order_without_4f_moments": "none"}, "notes_on_the_results": {"notes": ["The Born charges, as means over directions and each element's atoms, are 1.41 for Cs, 3.48 for Tm and −2.45 for S. A line's dipole needn't follow from the mean Born charges, since their principal values run from 1.05 to 2.15 for Cs and from 2.07 to 4.18 for Tm."]}, "run_times": {"this_property": ["Our DFT code, r²SCAN+rVV10 finite-difference Γ-point phonons with their ground state (8 atoms, 72 k-points): 2.5 min on 16 vCPUs (Intel Xeon).", "Our DFT code, r²SCAN DFPT permittivity and Born charges with their ground state (8 atoms, 72 k-points, 128-point k-mesh for the field's response in a reduced basis, 200-point k-mesh for the sum of the electric susceptibility): 3.6 min on 4 vCPUs (Intel Xeon).", "Together these used 55 vCPU-minutes."]}}